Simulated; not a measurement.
{"step": "Si(CH3)3(OH)* → Si(CH3)3* + OH*", "face": "Mo(110)", "about": "Part of a network of reactions for the thermal atomic layer deposition of Mo on itself. The slab was cut from the crystal at rev-vdW-DF2's lattice (a = 3.149 Å), and is 6.7 Å thick, with its lowest 50% of atoms held. In rev-vdW-DF2's tests of this slab with Cl, CO and an adatom, a finer k-mesh than the energies' moved an energy of adsorption by up to 0.03 eV (1.5%), a wider cell (where the site was the same) by 0.02 eV (0.8%), and more held layers by 0.02 eV (0.9%), where the percentages are of those energies' mean size. ", "method": "Plane-wave PAW DFT in our DFT code. rev-vdW-DF2 made the structures and vibrations, from starts that learned potentials proposed, and r²SCAN+rVV10, optB88-vdW and RPBE are single points on those structures. optB88-vdW is close kin to rev-vdW-DF2, so their agreement shows little, and RPBE has no dispersion, so it binds large fragments too weakly. A star marks what is adsorbed. Each fragment is alone in its cell on a clean face, where a film that grows is crowded and rough. Energies are electronic, with no zero-point energy unless they say so. The slab is Mo64, with its lowest 32 atoms held, in a cell of 1.12 nm² by 25 Å, with a dipole correction. Its k-mesh is 2×2 shifted for structures and 3×3 for energies, which are extrapolated from a Gaussian smearing of 0.2 eV. Each energy had a search for lower electronic states. rev-vdW-DF2's also tested for a magnet, and the other methods have spin only where it found one. Wavenumbers are with the slab held still, so by the reduced mass the stretch of a bond to one of its atoms is too low, by up to about half where that atom is much the lighter. Reactants and products are each at their lowest found, and apart, from runs that aren't among those timed here. For a metal complex that any cycle doses, a whole silane, H2, O2, O3 and N2O, that is only among the forms in which it lands from the gas. Free molecules and solids were relaxed in rev-vdW-DF2 too, in cells and meshes of their own, and each method has one cutoff for them and the slab. Atoms count as bonded within 1.22 times the sum of their covalent radii plus 0.1 Å, and hollows of different stacking aren't told apart.", "search": "The learned potential PET-MAD began 18 scans and 40 guesses with the bonds half made, and refined the lowest, which it also tried at 24 other places. Another learned potential climbed from 32 copies of the lowest tops. DFT tried 3 of the lowest paths, and a lower one may exist. Moves between sites and conformers are taken to be faster than the step. One calculator jumped between all these structures, which is the likely cause of any warning on its trajectory's energy.", "known_errors": ["Against 15 barriers of small molecules on Ru, Rh, Ir and NiAl, derived from measurements (three are those of functionals that match molecular beams, one of them RPBE), the mean absolute error was 0.41 eV (46% of the mean size) in rev-vdW-DF2, 0.50 (55%) in r²SCAN+rVV10, 0.35 (39%) in optB88-vdW and 0.16 (18%) in RPBE. On average rev-vdW-DF2 put the 7 from the gas 0.56 eV (77%) too low, the 5 splittings on the surface 0.29 eV (31%) too low and the 3 recombinations 0.28 eV (22%) too high. In rev-vdW-DF2, 29 differences between them of over 0.2 eV (0.87 on average) were 58% off, and 86% had the right sign. So rev-vdW-DF2 missed our pass mark (0.2 eV and 25%, with differences under 50% off and 85% right in sign). RPBE met it. Trends between faces are barely tested. No measured case had a halogen, a precursor or a large ligand, or was on Mo or a silicide.", "A random 162 steps were searched again on PET-MAD alone, about three times as hard and from another seed. In rev-vdW-DF2 its top was over 0.1 eV lower (about 14% of a typical barrier) in 24, and that much higher in 11. Only 10 of the lower ones were converged saddles that lead to the products, and those were at most 0.5 eV lower.", "As a test of the program alone, VASP made r²SCAN+rVV10 single points on the same structures for 1099 steps of smaller fragments without spin. Its barriers differed from our DFT code's by a mean 0.004 eV (0.6% of their mean size), and by at most 0.03."], "outcome": "The top is a saddle that was converged on DFT's forces, with a negative curvature along its mode. DFT relaxations from its two sides gave the structures before and after it. Those could stop at 0.05 eV/Å, so either may be a shelf and no true minimum.", "top_above_the_reactants_eV": {"rev-vdW-DF2": 0.51, "r²SCAN+rVV10": 0.46, "optB88-vdW": 0.62, "RPBE": 1.01, "range": "0.55 eV, 85% of their mean size (0.16 eV without RPBE)"}, "top_above_the_free_molecule_eV": {"rev-vdW-DF2": -0.5, "r²SCAN+rVV10": -0.7, "optB88-vdW": -0.47, "RPBE": 0.88, "range": "1.58 eV, 248% of their mean size (0.23 eV without RPBE)", "signs": "differ, but only by RPBE's"}, "reaction_energy_eV": {"rev-vdW-DF2": -0.76, "r²SCAN+rVV10": -0.88, "optB88-vdW": -0.6, "RPBE": -0.17, "range": "0.71 eV, 118% of their mean size (0.28 eV without RPBE)", "signs": "agree"}, "rates": {"about": "By transition-state theory, at kT/h over the highest in free energy of the top and the two sides, with no tunnelling, diffusion or count of equivalent paths. Where two fragments meet, a constant is per site, and is to be multiplied by both coverages. The adsorbate's atoms vibrate harmonically on a rigid slab, with imaginary modes and those under 50 cm⁻¹ raised to that, which understates the entropy of what is loosely bound.", "°C": [200, 300, 400], "forward": {"rev-vdW-DF2_zero_point_change_to_the_top_eV": -0.03, "rev-vdW-DF2_prefactor_over_the_top_at_300_°C_per_s": "7.5e+10", "log10_rate_constant_per_s": {"rev-vdW-DF2": [5.9, 6.7, 7.3], "r²SCAN+rVV10": [6.4, 7.1, 7.7], "optB88-vdW": [4.7, 5.8, 6.5], "RPBE": [0.5, 2.3, 3.5], "range": [5.9, 4.8, 4.2], "range_without_RPBE": [1.7, 1.3, 1.2]}}, "backward": {"rev-vdW-DF2_zero_point_change_to_the_top_eV": 0.01, "rev-vdW-DF2_prefactor_over_the_top_at_300_°C_per_s": "5.3e+12", "log10_rate_constant_per_s": {"rev-vdW-DF2": [-0.9, 1.5, 3.1], "r²SCAN+rVV10": [-1.7, 0.8, 2.6], "optB88-vdW": [-0.4, 1.9, 3.5], "RPBE": [-0.1, 2.2, 3.7], "range": [1.6, 1.4, 1.1], "range_without_RPBE": [1.3, 1.1, 0.9]}}, "from_the_gas": {"about": "Of an ideal gas that is trapped at every collision, and then either leaves or takes this step, on 15 sites a nm².", "collisions_per_site_and_s_at_10_Pa": [8500.0, 7700.0, 7100.0], "log10_chance_per_collision": {"rev-vdW-DF2": [-0.7, -1.5, -2.1], "r²SCAN+rVV10": [0.0, -0.2, -0.7], "optB88-vdW": [-1.0, -1.8, -2.3], "RPBE": [-15.3, -13.6, -12.4], "range": [15.3, 13.4, 11.7], "range_without_RPBE": [1.0, 1.6, 1.6]}}}, "in_rev-vdW-DF2": {"apart": {"Si(CH3)3(OH)*": "O to 1 Mo", "Si(CH3)3*": "C to 1 Mo (×2); H to 1 Mo (×2); Si to 3 Mo", "OH*": "O to 3 Mo"}, "along_the_path": {"before": {"eV_against_the_top_on_the_structures_mesh": -0.44, "parting_Si5–O14_Å": 1.76, "bonded": "O to 2 Mo"}, "top": {"eV_against_the_top_on_the_structures_mesh": 0.0, "parting_Si5–O14_Å": 1.81, "bonded": "Si to 2 Mo; H to 1 Mo; O to 2 Mo"}, "after": {"eV_against_the_top_on_the_structures_mesh": -0.88, "parting_Si5–O14_Å": 3.04, "bonded": "Si to 2 Mo; C to 1 Mo; H to 1 Mo; O to 3 Mo"}}, "at_the_top": {"bonds_to_the_slab_Å": {"Si5–Mo(s)": [3.19, 3.19], "H11–Mo(s)": [2.09], "O14–Mo(s)": [2.25, 2.37]}, "own_bonds_Å": {"C1–Si5": 1.88, "Si5–C6": 1.9, "Si5–C10": 1.9, "Si5–O14": 1.81}, "bader_charge_e": -0.29, "bader_charges_e": {"C1": -0.77, "Si5": 2.67, "C6": -0.69, "C10": -0.75, "O14": -1.39}, "work_function_eV": {"clean": 4.84, "with_it": 3.86}, "d_band_centre_of_the_bonded_atoms_when_clean_eV": -0.21, "largest_move_of_a_slab_atom_Å": 0.12, "wavenumbers_cm-1": "110i 55 80 93 129 155 177 202 219 227 245 249 292 383 479 585 613 641 659 683 723 754 776 814 841 912 1242 1268 1289 1299 1312 1395 1414 1415 1432 2540 2617 2904 2931 2936 3001 3003 3008 3013 3420", "structure_Å": "C1 0.00 0.00 2.92; H2 0.27 -0.83 3.60; H3 -0.45 -0.54 2.04; H4 -0.83 0.57 3.36; Si5 1.49 1.12 2.76; C6 1.64 2.06 4.41; H7 0.71 2.58 4.68; H8 1.88 1.36 5.22; H9 2.45 2.80 4.38; C10 3.13 0.16 2.84; H11 3.60 -0.47 2.01; H12 2.94 -0.62 3.60; H13 3.93 0.82 3.19; O14 0.86 2.57 1.87; H15 0.84 3.41 2.37; Mo(s) 2.95 0.11 0.11; Mo(s) 2.14 2.63 0.02; Mo(s) -0.66 2.70 0.05"}}, "notes": ["Si(CH3)3(OH)* is taken as it lands from the gas, with no full bond from its Si to the slab. A form with one may be much lower, and may be the one in which it lands on another face."], "run_times": ["a search for a fragment's poses with the learned potential PET-MAD (79 atoms): 451 s on 16 vCPUs (AMD EPYC).", "a search for a step's saddles with the learned potential PET-MAD (79 atoms): 1,163 s on 16 vCPUs (Intel Xeon).", "rev-vdW-DF2 search for a saddle and its ends in our DFT code, with the learned potential PET-MAD choosing the steps (79 atoms): 1,805 s on 16 vCPUs (Intel Xeon).", "rev-vdW-DF2 relaxation of a slab in our DFT code (64 atoms): 29 s on 16 vCPUs (AMD EPYC).", "rev-vdW-DF2 single point on a slab in our DFT code, with a search for lower electronic states, 3 runs (64 to 79 atoms): 20 to 412 s each on 16 vCPUs (AMD EPYC, Intel Xeon).", "r²SCAN+rVV10 single point on a slab in our DFT code, with a search for lower electronic states, 2 runs (64 to 79 atoms): 163 to 166 s each on 16 vCPUs (AMD EPYC).", "optB88-vdW single point on a slab in our DFT code, with a search for lower electronic states, 2 runs (64 to 79 atoms): 41 to 68 s each on 16 vCPUs (AMD EPYC).", "RPBE single point on a slab in our DFT code, with a search for lower electronic states, 2 runs (64 to 79 atoms): 45 to 49 s each on 16 vCPUs (AMD EPYC).", "searches for saddles and their ends with a learned potential, and not DFT (79 atoms): 18 s on one shared H100.", "rev-vdW-DF2 force constants of an adsorbate by finite differences in our DFT code, 3 runs (79 atoms): 499 to 862 s each on 16 vCPUs (AMD EPYC)."]}